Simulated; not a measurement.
{"formula": "Bi2WO6", "space_group": "Pca2_1", "property": "an insulator's gap by GW with its levels iterated, and r²SCAN's screening held", "method": {"name": "evGW₀, starting from the crystal as relaxed in r²SCAN", "program": "VASP 6.6.1; our DFT code", "as_run": ["evGW₀, by VASP on top of our DFT code's G₀W₀, on the structure that r²SCAN relaxed in our DFT code, without spin–orbit coupling or phonons. The levels in G are iterated, while the orbitals and the screening stay r²SCAN's."], "by_quantity": ["band gap, least direct gap: evGW₀"], "in_general": "The quasiparticle levels are put back into the Green's function until they reproduce themselves, while the orbitals and the screening stay r²SCAN's. That suits s and p semiconductors, and fails where r²SCAN's bands are poor. Spin–orbit coupling and phonons are left out. On nine simple solids it missed measured gaps, with phonons' effect removed, by 0.1 eV on average and 0.4 at worst. Our DFT code calculates the first step and VASP the further cycles. Our own scripts extrapolate the first step in plane waves and k-points, add the cycles' change, and interpolate onto denser bands."}, "notes": ["evGW₀, by VASP on top of our DFT code's G₀W₀, on the structure that r²SCAN relaxed in our DFT code, without spin–orbit coupling or phonons. The levels in G are iterated, while the orbitals and the screening stay r²SCAN's."], "values": {"band_gap_by_evGW₀_in_eV": 3.92, "least_direct_gap_by_evGW₀_in_eV": 3.92}, "structure": {"cell": {"a": 5.48, "b": 16.569, "c": 5.5}, "sites": [["Bi", "4a", 0.0228, 0.0768, 0], ["Bi", "4a", 0.0242, 0.5768, 0.4917], ["W", "4a", -0.0042, 0.7503, 0.0297], ["O", "4a", 0.0701, 0.1422, 0.6092], ["O", "4a", 0.0755, 0.643, 0.0977], ["O", "4a", 0.2149, 0.7694, 0.7952], ["O", "4a", 0.2283, 0.2688, 0.8498], ["O", "4a", 0.2356, 1.0003, 0.2863], ["O", "4a", 0.2352, 0.5005, 0.7766]], "relaxed_in": "r²SCAN", "starting_structure": "a measured one from the Crystallography Open Database"}, "notes_on_the_results": {"notes": ["Band gap by evGW₀: 3.92 eV, direct, at Γ. Other k-points, in another valley or along a flat band, lie so near an edge in energy that whether the gap is direct is too close to tell. Taken at face value, the conduction band is 0.04 eV higher at a point near k = (0.17, 0.5, 0) than at Γ. Here k is in the reciprocal axes of the conventional cell.", "Between the two edge states r²SCAN gives a gap of 2.57 eV, one step of GW from it gives 3.73 and evGW₀ gives 3.92.", "One step keeps only the share Z of the correction, 0.76 at the top and 0.79 at the bottom, and iterating the levels restores part of the rest.", "Convergence: the first step is our DFT code's, extrapolated in its k-mesh and basis, with a remainder that is fitted to higher cutoffs in small cells. What the cycles add to it is VASP's, on 4 k-points with the screening cut off at 100 eV. The numerical error is about ±0.09 eV, its largest part from the first step's extrapolations.", "Spin–orbit coupling narrows r²SCAN's gap by 0.07 eV, which isn't included."], "on_the_method": {"caveats": ["The numerical error is about ±0.09 eV, its largest part from the first step's extrapolations."], "uncertainty_of_the_calculation": {"band gap": "0.09 eV"}}}, "run_times": {"this_calculation": ["Our DFT code, G₀W₀@r²SCAN quasiparticle energies with their ground state, 3 runs (36 atoms): from 50 s (2 k-points, 1,294 bands, 100 eV screening cutoff) to 3.2 min (4 k-points, 1,294 bands, 100 eV screening cutoff) on 4 vCPUs (AMD EPYC), summing to 5.7 min.", "Our DFT code, G₀W₀@r²SCAN quasiparticle energies with their ground state, 2 runs (36 atoms): 92 s (2 k-points, 2,623 bands, 165 eV screening cutoff) and 2.6 min (12 k-points, 1,294 bands, 100 eV screening cutoff) on 16 vCPUs (AMD EPYC).", "Our DFT code, G₀W₀@r²SCAN quasiparticle energies with their ground state (36 atoms, 2 k-points, 4,974 bands, 260 eV screening cutoff): 2.7 min on 60 vCPUs (AMD EPYC).", "Our DFT code, r²SCAN single point with band energies, 2 runs (36 atoms, 18 k-points): 27 s (bands at 5 k-points) and 29 s (bands at 3 k-points) on 4 vCPUs (AMD EPYC).", "Our DFT code, r²SCAN+SOC single point with band energies (36 atoms, 18 k-points, with a search for the band edges over many further k-points): 3.4 min on 16 vCPUs (Intel Xeon)."]}}